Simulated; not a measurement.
{"formula": "BaAgNbS4", "space_group": "P2_1/m", "property": "band gap under pressure", "method": {"name": "r²SCAN+rVV10, from cells of slightly less and more volume with the shape and atoms relaxed, at 0 K", "program": "dft", "known_error": "In our tests of r²SCAN on nine mostly stiff crystals without moments, the gap's dE/d ln V was on average 1.0 eV from the measured one and its dE/dP 7 meV per GPa, though a soft crystal's error per GPa can be many times that."}, "notes": ["The remaining notes are on the crystal's structure and ground state.", "r²SCAN+rVV10 puts Cu's and Ag's filled d levels too high, so such a compound's gap is typically 0.6 to 1.1 eV too narrow, and can close."], "caution": "Some of these results are doubtful; see the notes after them.", "values": {"gap_slope_with_pressure_meV_per_GPa": -54.0, "gap_slope_with_log_volume_eV": 1.47, "least_direct_gap_slope_with_log_volume_eV": null, "hydrostatic_bulk_modulus_GPa": 27.1}, "structure": {"cell": {"a": 6.093, "b": 7.125, "c": 8.524, "beta": 104.82}, "sites": [["Ag", "2e", 0.2096, 0.25, 0.3714], ["Ba", "2e", 0.2546, 0.25, 0.9194], ["Nb", "2e", 0.6991, 0.25, 0.3147], ["S", "2e", 0.8575, 0.25, 0.0959], ["S", "2e", 0.9565, 0.25, 0.5602], ["S", "4f", 0.4621, -0.0022, 0.2716]], "relaxed_in": "r²SCAN+rVV10", "starting_structure": "a calculated one from the Alexandria database"}, "ground_state": {"method": "r²SCAN+rVV10", "program": "dft", "energy_above_hull_meV_per_atom": 64, "band_gap_eV": 1.98, "magnetic_order": "none"}, "notes_on_the_results": {"notes": ["With 2% less and more volume (steps of 0.02 in ln V), and the shape and atoms relaxed, the pressure changes by +0.58 and −0.50 GPa, which is a bulk modulus of 27.1 GPa. Each 1% of volume changes a by 0.18%, b by 0.72% and c by 0.03%, and the angles too.", "The r²SCAN+rVV10 gap changes by −31 meV when squeezed and by +27 meV when stretched, so dE/d ln V is 1.47 eV and dE/dP is −54.0 meV per GPa.", "The least direct gap changes by +4 meV when squeezed and by +6 meV when stretched. Those make no single slope. The squeezed side alone gives a dE/d ln V of −0.18 eV and the stretched side 0.32, and neither counts as a result."]}, "run_times": {"this_property": ["r²SCAN+rVV10 relaxation in a fixed cell, 9 runs (14 atoms, 120 k-points): from 11 s (3 steps) to 29 s (6 steps) on 16 vCPUs (AMD EPYC), summing to 3.1 min.", "r²SCAN+rVV10 single point with band energies, 3 runs (14 atoms, 24 k-points, bands at 40 k-points): 7 to 10 s each on 16 vCPUs, summing to 26 s.", "Together these used 57 vCPU-minutes."]}}